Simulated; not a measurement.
{"formula": "CoSbSe", "space_group": "P2/m", "property": "relaxed structure and formation energy", "method": {"name": "r²SCAN", "program": "dft", "known_error": "On magnetic metals in our tests, it missed measured formation enthalpies by 0.08 eV per atom and volumes by 2% on average. Its competing phases and elements may have used any of our builds. Put on one zero, their energies agreed within 0.13 meV per atom in nine of ten, but about one magnetic run in fifty ended in another state."}, "notes": ["A learned potential took the relaxation's first steps, and DFT finished it. No distortion of lower symmetry was looked for, except any that an order of spins or orbitals brings, so the crystal may be unstable against one.", "The values with spin–orbit coupling rest on a further run, with no atom moved and the spins started along c. All the others leave it out.", "The hull is built from a list of measured and predicted phases of these elements, in the same method. Most of those were relaxed by a learned potential and then loosely by DFT, which in a few left the potential's cell as it was.", "In our tests the cohesive energies of 22 transition metals missed by 0.4 eV per atom on average, and a compound carries its elements' errors in proportion.", "The states at the Fermi level are averaged over about 0.1 eV.", "A label such as Co1 counts that element's sites, in the structure's order."], "caution": "Some of these results are doubtful; see the notes after them.", "values": {"formation_energy_eV_per_atom": -0.178, "energy_above_hull_meV_per_atom": 122, "cohesive_energy_eV_per_atom": 3.44, "band_gap_eV": 0.0, "states_at_fermi_level_per_eV_per_atom": 0.44, "unenhanced_sommerfeld_coefficient_mJ_per_K2_per_mol_of_atoms": 1.03, "density_g_per_cm3": 7.62, "volume_Å3_per_atom": 18.87, "magnetic_order": "ferromagnetic", "kind_of_order_is_decided_in_this_method": true, "net_moment_μB_per_formula_unit": 0.2, "formation_energy_with_spin_orbit_eV_per_atom": -0.177, "band_gap_with_spin_orbit_eV": 0.0, "states_at_fermi_level_with_spin_orbit_per_eV_per_atom": 0.44, "dimensions_of_bonding": 3, "is_polar": false, "nearest_neighbours_Å": {"Co–Se": 2.38, "Co–Sb": 2.53}, "neighbours": {"Co1": "4 Se at 2.38 Å and 2 Sb at 2.53 Å", "Co2": "2 Se at 2.38 Å and 4 Sb at 2.53 Å", "Sb": "3 Co at 2.53 Å and 1 Sb at 2.78 Å", "Se": "3 Co at 2.38 Å"}, "shortest_distances_of_other_pairs_Å": {"Co–Co": 3.54}, "lowest_mixture_of_other_formulas": [{"formula": "Co3Se4", "space_group": "Fd-3m", "share_of_atoms": 0.533, "formation_energy_eV_per_atom": -0.339, "structure_is_from": "the Materials Project"}, {"formula": "CoSb3", "space_group": "Im-3", "share_of_atoms": 0.419, "formation_energy_eV_per_atom": -0.142, "structure_is_from": "the Materials Project"}, {"formula": "Sb2Se3", "space_group": "Pnma", "share_of_atoms": 0.048, "formation_energy_eV_per_atom": -0.287, "structure_is_from": "the Materials Project"}], "energy_above_that_mixture_meV_per_atom": 76}, "measured": ["Measured on CoSbSe (marcasite type, Pnnm): density 7.68 g/cm³ (298 K, X-ray density)."], "structure": {"cell": {"a": 5.299, "b": 3.542, "c": 6.061, "beta": 95.43}, "sites": [["Co", "1a", 0, 0, 0], ["Co", "1h", 0.5, 0.5, 0.5], ["Sb", "2m", 0.218, 0, 0.6469], ["Se", "2n", 0.2656, 0.5, 0.1448]], "relaxed_in": "r²SCAN", "before_relaxation": {"source": "a calculated one from the Materials Project", "space_group": "P2/m", "cell": {"a": 5.265, "b": 3.576, "c": 6.074, "beta": 95.12}, "sites": [["Co", "1a", 0, 0, 0], ["Co", "1h", 0.5, 0.5, 0.5], ["Sb", "2m", 0.2196, 0, 0.648], ["Se", "2n", 0.2701, 0.5, 0.141]]}}, "notes_on_the_results": {"notes": ["Through its 4 Se, Co1 shares edges with 2 Co, and corners with 4 Co (Co–Se–Co 125°). Through its 2 Se, Co2 shares corners with 4 Co (Co–Se–Co 125°). That count leaves out Sb.", "The formation energy is relative to ferromagnetic fcc Co (lower in r²SCAN than its usual form), rhombohedral Sb and trigonal Se.", "The crystal lies 122 meV per atom above another structure of this formula, one built by analogy with a form of CoSbS, in space group Pmn2_1. That structure has a formation energy of −0.300 eV per atom and 18.6 Å³ per atom, and is listed with 6 atoms in its primitive cell. On its own mesh of k-points, that structure's gap is zero in r²SCAN.", "DFT often gives a metal weak moments that the real one lacks, so this one's may not be real."]}, "run_times": {"relaxation_and_ground_state": ["r²SCAN single point, 23 runs: from 5 s (6 atoms, 280 k-points, light settings) to 6.6 min (12 atoms, 140 k-points, spin-polarised, light settings) on 4 vCPUs, summing to 22 min.", "r²SCAN relaxation, 4 runs (6 atoms, spin-polarised): from 53 s (280 k-points, 9 steps) to 2.0 min (756 k-points, 5 steps) on 4 vCPUs (Intel Xeon), summing to 5.3 min.", "r²SCAN single point, 2 runs (12 atoms, spin-polarised, light settings): 1.8 min (147 k-points) and 3.1 min (160 k-points) on 4 vCPUs.", "r²SCAN single point with band energies (6 atoms, 756 k-points, bands at 527 k-points, spin-polarised): 27 s on 16 vCPUs (AMD EPYC).", "r²SCAN single point with density of states (6 atoms, 160 k-points, 1,280-point k-mesh for the density of states, spin-polarised): 85 s on 4 vCPUs (Intel Xeon).", "r²SCAN+SOC single point with density of states (6 atoms, 160 k-points, 1,280-point k-mesh for the density of states): 25 s on 16 vCPUs (AMD EPYC).", "Together these used 2.5 vCPU-hours."]}}